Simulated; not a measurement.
{"formula": "Nb5Se4", "space_group": "I4/m", "property": "dilute substitutional solute", "of": {"solute": "Si"}, "method": {"name": "r²SCAN supercell, relaxed in a fixed cell and corrected for its strain", "program": "dft", "known_error": "In pure non-magnetic metals, plain r²SCAN missed 22 measured heats of solution by 0.13 eV on average and up to 0.5, 32 changes of volume by 0.6 Å³ and up to 3.8, with transition metals' the worst, and 18 bindings with a vacancy by 0.07 eV and up to 0.2, and all three heats at saturation were 0.3 to 0.7 eV too high; no compound was checked."}, "notes": ["One atom of Si took the place of one of Se or Nb in a supercell of 54 atoms that repeats every 9.9 Å, and the atoms were relaxed in the fixed cell. Each of three unlike sites was calculated.", "An element's sites are numbered in the order in which the structure lists them."], "values": {"replaces": "Se", "heat_of_solution_from_its_element_eV": -1.03, "chemical_potential_of_the_replaced_atom_for_that_heat_from_its_element_eV": -1.76, "heat_of_solution_at_saturation_eV": 1.16, "change_of_volume_Å3_per_solute_atom": -0.9}, "structure": {"cell": {"a": 9.942, "c": 3.45}, "sites": [["Nb", "2a", 0, 0, 0], ["Nb", "8h", 0.3048, 0.3737, 0], ["Se", "8h", 0.0589, 0.2809, 0]], "relaxed_in": "r²SCAN", "starting_structure": "a calculated one from the Materials Project"}, "ground_state": {"method": "r²SCAN", "program": "dft", "energy_above_hull_meV_per_atom": 12, "magnetic_order": "none"}, "notes_on_the_results": {"notes": ["Its heat of solution on Se is −1.03 eV, counted from Si (space group Fd-3m), so dissolving it gives off heat. That is for the growth of the host that favours the solute most, with a chemical potential, counted from the element at 0 K, of −1.76 eV for Se, in equilibrium with solid Nb₂Se from the Materials Project and solid Nb₃Se₄ from the Materials Project. The heat would be 1.01 eV on Nb1 and 1.86 eV on Nb2, in the growth that favours each. At saturation the heat on Se is 1.16 eV, with chemical potentials, counted from the elements at 0 K, of −2.19 eV for Si and −1.76 eV for Se, in equilibrium with solid Nb₂Se from the Materials Project, solid Nb₃Se₄ from the Materials Project and solid Nb₁₁Si₂Se₈ (structure by analogy). That heat depends on how stable solid Nb₁₁Si₂Se₈ really is, for which only a predicted structure was used. The higher the heat at saturation, the less dissolves.", "With the Si on Se, relaxing moves the nearest atoms: 6 Nb by 0.02 Å inwards on average. The Si ends 0.10 Å off the site, and as nearest neighbours has 6 Nb at 2.59 to 2.79 Å. By the cell's stress and the host's bulk modulus, each atom of Si would shrink the crystal by 0.9 Å³, or 5% of a mean atom's volume. This state has no moments, and no run started with one on the solute.", "On Nb1 the Si would change the volume by −3.9 Å³, and has 8 Nb at 2.73 Å and 4 Se at 3.10 Å. On Nb2 it would change the volume by +8.0 Å³, ends 1.47 Å off the site, and has 1 Se at 2.30 Å and 4 Nb at 2.49 to 2.62 Å.", "No site between the atoms was calculated. Each cell was relaxed again after the Si had been pushed 0.3 Å off its place, so that no symmetry could hold it. That lowered the cell's energy by 0.80 eV for the lone Si on Nb2, and the results above are for that form. A lower form may still have been missed. Zero-point motion and the entropy of vibrations are left out."]}, "run_times": {"this_property": ["Choice of a supercell: 3 s on 16 vCPUs (AMD EPYC).", "r²SCAN single point (9 atoms, 768 k-points): 27 s on 4 vCPUs (Intel Xeon).", "r²SCAN single point, 10 runs: from 7 s (9 atoms, 768 k-points) to 3.9 min (54 atoms, 128 k-points) on 16 vCPUs (AMD EPYC), summing to 16 min.", "r²SCAN relaxation in a fixed cell, 10 runs (54 atoms, 3×3×3 k-mesh): from 22 s (5 steps) to 4.1 min (16 steps) on 16 vCPUs (AMD EPYC), summing to 16 min.", "Together these used 8.5 vCPU-hours.", "Its runs, timed or not, include those on the perfect crystal, but not any shared ones behind its elements' energies and its competing phases."]}}